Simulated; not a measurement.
{"property": "hyperfine couplings of a paramagnetic defect, as ESR and ENDOR would see them", "host": "bixbyite In₂O₃", "formula": "In2O3", "defect": "Ru on a site of In", "symbol": "Ru_In", "charge": 2, "spin_S": "3/2", "lies_on": "site 1 of In's 2 kinds (6 O at a mean 2.18 Å in the crystal)", "method": "Every coupling is calculated by DFT, and not measured, in the plane-wave PAW program VASP 6.6.1 (a patched build), with the tensors as in Szász, Hornos, Marsman and Gali (Phys. Rev. B 88, 075202). Each is under its method's name: the screened hybrid HSE06; DD-PBE0, an unscreened hybrid with a share of 1/ε∞ = 0.232 of exact exchange (with ε∞ from r²SCAN in our DFT code); the meta-GGA r²SCAN; or the GGA PBEsol. With less exact exchange a trapped carrier tends to spread further. The cell has 160 sites, on r²SCAN's lattice from our DFT code, with the Γ point alone, a cutoff of 400 eV and the PAW files In_d, O and Ru_sv_GW. The starting structure and the spin came from an earlier search over sites, shapes and spins, in r²SCAN and HSE06 in our DFT code. HSE06 relaxed it at that spin, aiming at forces under 0.05 eV/Å. Each method was then made self-consistent at that one structure and spin, from HSE06's orbitals. The contact term includes VASP's perturbative term for the core's polarisation at O and Ru, which VASP finds with a GGA's potential in every method. It leaves out the frozen core's polarisation at In. No zero-field splitting is given, since this method can't give one for spins on heavier atoms or on separate anions. The calculation is scalar-relativistic, with no spin–orbit coupling, and so has no g shift and no orbital term. It has no vibrations either. Nuclear spins, moments and abundances are from EasySpin's table, after Stone (IAEA INDC(NDS)-0658 and 0650).", "lab_check": "For transition-metal guests' own nuclei, the method missed its check against 28 measured couplings: HSE06's median error in a coupling's size was 39%, with 8 within 30%. DD-PBE0's was 39%, r²SCAN's 51% and PBEsol's 48%. Even the 16 d³ and d⁵ ions of V to Fe, which have little orbital moment, were all too small in size in HSE06, by 30 to 57%. The 5 d⁷ and d⁸ ions of Co, Ni and Cu, whose orbital term is left out, were all too large, by 15 to 216%. For nuclei other than transition-metal guests' own, the method passed its check against 73 measured couplings of 45 centres: HSE06's median error in a coupling's size was 7%, with 65 within 30%. DD-PBE0's was 7%, r²SCAN's 10% and PBEsol's 19%. HSE06's median error in 16 measured quadrupole couplings' sizes was 8%, and 58 of 71 centres had the point group of their source's model. Signs weren't checked, and many of the measured values were read from abstracts or from others' tables. Another 8 measured centres have no finished calculation.", "known_error": "In tests in HSE06 on a few centres, the largest coupling of the atom with the most spin changed by up to 7% in a cell twice as large (5 centres, in SiC, AlN, Si₃N₄ and HfO₂), by up to 3% with a higher cutoff and finer grids (9 centres), and by under 1% when relaxed further (10). In the first two of those tests, weaker couplings changed by up to 11% and 6%. All of those were at the Γ point. For five more centres in smaller cells of InGaZnO₄, In₂O₃ and ZnO, three of them at a mean-value point, the higher cutoff and finer grids changed none by over 4%. In narrower gaps the spin reaches further, and the errors are larger: for Se⁺ in Si, in PBEsol, 512 sites on a mesh changed the nearest Si's coupling by about 20%, and a weaker one by over a factor of two. Each PAW file was tested on a few small radicals or free ions, against all-electron X2C in PySCF in the same functional, with the coupling's operator by our own code. Each isotope below has VASP's error in a for the worst test with s-like spin, and for the worst with pure p or d spin, whose a comes from polarisation alone, where there was such a test. Those errors are percentages of the all-electron HSE06 value, and a positive one lies on the side away from zero. With p or d spin, much of r²SCAN's and PBEsol's difference from HSE06 in a is this error in the core's treatment, so b and the atoms' spins compare the functionals more fairly. The field gradients weren't tested in that way. Quadrupole couplings of B, Zn, Ga, Ge and In may be somewhat off. Searching 47 defects again, with three times the random moves, found a state that was over 0.1 eV lower at 5 of their 154 stable charges (3%), all in oxides.", "definitions": "Couplings are for H = S·A·I, with the state's whole spin S, and include the sign of the isotope's magnetic moment. The isotropic part a is the contact term. The axial part b is half of the dipolar principal value of largest size, so an axial tensor has a + 2b along its axis and a − b across it. At g = 2, 28.0 MHz splits a line by 1 mT. Vzz is the electric field gradient's principal value of largest size, and η is |Vxx − Vyy|/|Vzz|. In the methods other than HSE06, b and Vzz are from the principal values whose axes lie nearest to HSE06's. An atom's spin is the net spin, in electrons, of all the space that is nearer to it than to any other atom, so a vacancy's is shared among its neighbours. The parts by angular momentum are those within its PAW sphere, which misses much of a diffuse orbital and can take in some of a neighbour's. Places are in Å from the defect's middle. They and the axes are in the Cartesian frame of the primitive cell below. A small v is a vacancy.", "notes": ["Spin lies in the d shell of Ru. Except in high-spin d⁵ and octahedral d³, the missing orbital term can change its couplings by up to a factor of three, or even their sign.", "The quadrupole coupling of Ru may be somewhat off, through its PAW file."], "structure_in_HSE06": {"in_words": "One Ru lies on a 6-fold site of In, with 6 O at 1.96 to 1.97 Å.", "atoms_as_element_x_y_z_spin": ["Ru 0.00 0.00 0.00 2.20", "O -1.25 0.80 -1.29 0.10", "O 0.80 -1.29 -1.25 0.10", "O 1.25 -0.80 1.29 0.10", "O 1.29 1.25 -0.80 0.10", "O -1.29 -1.25 0.80 0.10", "O -0.80 1.29 1.25 0.10"]}, "spin_on_all_atoms_by_element": {"HSE06": {"In": 0.06, "O": 0.74, "Ru": 2.2}, "DD-PBE0": {"In": 0.06, "O": 0.76, "Ru": 2.18}, "r²SCAN": {"In": 0.07, "O": 0.86, "Ru": 2.07}, "PBEsol": {"In": 0.1, "O": 1.02, "Ru": 1.88}}, "isotopes": {"¹⁰¹Ru": {"I": "5/2", "γ/2π_MHz/T": -2.195, "Q_barn": 0.46, "natural_abundance_percent": 17.06, "tests_on_radicals": {"with pure d spin": {"all_electron_a_in_HSE06_MHz": 149, "VASP's_error_percent": {"HSE06": 1, "r²SCAN": 4, "PBEsol": 0}}}}, "¹¹⁵In": {"I": "9/2", "γ/2π_MHz/T": 9.386, "Q_barn": 0.77, "natural_abundance_percent": 95.71, "tests_on_radicals": {"with s-like spin": {"all_electron_a_in_HSE06_MHz": 3007, "VASP's_error_percent": {"HSE06": -3, "r²SCAN": 0, "PBEsol": 1}}, "with pure p spin": {"all_electron_a_in_HSE06_MHz": -489, "VASP's_error_percent": {"HSE06": -3, "r²SCAN": 2, "PBEsol": -2}}, "VASP's_error_in_b_in_HSE06_percent": 0}}, "¹⁷O": {"I": "5/2", "γ/2π_MHz/T": -5.774, "Q_barn": -0.0256, "natural_abundance_percent": 0.038, "tests_on_radicals": {"with s-like spin": {"all_electron_a_in_HSE06_MHz": -275, "VASP's_error_percent": {"HSE06": 3, "r²SCAN": 15, "PBEsol": 6}}, "with pure p spin": {"all_electron_a_in_HSE06_MHz": -58.8, "VASP's_error_percent": {"HSE06": 5, "r²SCAN": 69, "PBEsol": 19}}, "VASP's_error_in_b_in_HSE06_percent": 2}}}, "about_the_shells": "No symmetry was imposed on the runs. The approximate point group has those of the crystal's operations that keep the nearby atoms within 0.07 Å (0.2 Å in a flexible network, if its bonds match), and the main spins and their couplings within 15%, in HSE06 or on a mesh if one was run. Spins and tensors are averaged over it, since the supercell and its k-point often have less symmetry than the defect. Where they split like nuclei by more than that, the group found is too low. A shell is the nuclei of one element that lie about as far from the defect's middle and whose principal values match within about 5% of the largest, by symmetry or by chance. Its values are their mean, and its place, neighbours and axis are those of one of them. Only the defect's own atoms, those with the most spin and the most strongly coupled are given, and none that lies nearly as close to the defect's image in the next cell. The values are for one frozen structure, whose spin can be gathered on fewer atoms than ESR finds. A real centre that hops or tunnels between like distortions shows their average, and one on another of the host's sites may differ.", "approximate_point_group": "S6", "shells": [{"nucleus": "¹⁰¹Ru", "count": 1, "role": "the defect's own and the one with the most spin in HSE06", "place_Å": "0.00 0.00 0.00", "neighbours": "6 O at 1.96 to 1.97 Å", "spin_on_each_atom": {"HSE06": 2.198, "DD-PBE0": 2.184, "r²SCAN": 2.069, "PBEsol": 1.883}, "spin_in_its_sphere_in_HSE06": {"s": 0.011, "p": 0.008, "d": 2.153, "f": 0.001}, "isotropic_a_MHz": {"HSE06": 65.5, "DD-PBE0": 66.8, "r²SCAN": 61.3, "PBEsol": 39.6}, "core's_part_of_a_in_HSE06_MHz": 21.2, "axial_b_MHz": {"HSE06": -1.39, "DD-PBE0": -1.39, "r²SCAN": -1.07, "PBEsol": -1.32}, "principal_values_in_HSE06_MHz": [66.9, 66.9, 62.7], "axis_of_b_in_HSE06": "0.58 0.58 0.58", "quadrupole_coupling_eQVzz/h_MHz": {"HSE06": 52.9, "DD-PBE0": 52.2, "r²SCAN": 47.2, "PBEsol": 40.1}, "η_in_HSE06": 0.0}, {"nucleus": "¹¹⁵In", "count": 6, "place_Å": "2.19 0.01 -2.55", "from_the_nearest_atom_with_the_most_spin_Å": 3.36, "neighbours": "6 O at 2.10 to 2.33 Å", "spin_on_each_atom": {"HSE06": 0.008, "DD-PBE0": 0.009, "r²SCAN": 0.01, "PBEsol": 0.013}, "spin_in_its_sphere_in_HSE06": {"s": 0.003, "p": 0.005, "d": 0.002}, "isotropic_a_MHz": {"HSE06": 28.1, "DD-PBE0": 28.9, "r²SCAN": 37.0, "PBEsol": 52.8}, "axial_b_MHz": {"HSE06": 2.61, "DD-PBE0": 2.65, "r²SCAN": 2.64, "PBEsol": 3.0}, "principal_values_in_HSE06_MHz": [33.3, 25.9, 25.1], "axis_of_b_in_HSE06": "-0.60 0.03 0.80", "quadrupole_coupling_eQVzz/h_MHz": {"HSE06": 176, "DD-PBE0": 175, "r²SCAN": 166, "PBEsol": 165}, "η_in_HSE06": 0.95}, {"nucleus": "¹⁷O", "count": 6, "place_Å": "0.80 -1.29 -1.25", "from_the_nearest_atom_with_the_most_spin_Å": 1.96, "neighbours": "1 Ru at 1.96 Å and 3 In at 2.24 to 2.33 Å", "spin_on_each_atom": {"HSE06": 0.097, "DD-PBE0": 0.098, "r²SCAN": 0.106, "PBEsol": 0.116}, "spin_in_its_sphere_in_HSE06": {"s": 0.001, "p": 0.064}, "isotropic_a_MHz": {"HSE06": -2.56, "DD-PBE0": -2.47, "r²SCAN": -5.21, "PBEsol": -1.62}, "core's_part_of_a_in_HSE06_MHz": 3.72, "axial_b_MHz": {"HSE06": 3.49, "DD-PBE0": 3.47, "r²SCAN": 3.24, "PBEsol": 3.18}, "principal_values_in_HSE06_MHz": [-7.42, -4.69, 4.42], "axis_of_b_in_HSE06": "-0.48 0.62 0.62", "quadrupole_coupling_eQVzz/h_MHz": {"HSE06": -3.9, "DD-PBE0": -3.85, "r²SCAN": -3.59, "PBEsol": -3.08}, "η_in_HSE06": 0.35}, {"nucleus": "¹¹⁵In", "count": 6, "place_Å": "-2.90 -0.04 -2.54", "from_the_nearest_atom_with_the_most_spin_Å": 3.85, "neighbours": "6 O at 2.11 to 2.24 Å", "spin_on_each_atom": {"HSE06": 0.001, "DD-PBE0": 0.002, "r²SCAN": 0.002, "PBEsol": 0.003}, "spin_in_its_sphere_in_HSE06": {"p": 0.001, "d": 0.001}, "isotropic_a_MHz": {"HSE06": 2.8, "DD-PBE0": 3.03, "r²SCAN": 4.03, "PBEsol": 6.61}, "axial_b_MHz": {"HSE06": 0.68, "DD-PBE0": 0.69, "r²SCAN": 0.72, "PBEsol": 0.79}, "principal_values_in_HSE06_MHz": [4.16, 2.14, 2.1], "axis_of_b_in_HSE06": "0.73 0.19 0.65", "quadrupole_coupling_eQVzz/h_MHz": {"HSE06": -140, "DD-PBE0": -139, "r²SCAN": -133, "PBEsol": -133}, "η_in_HSE06": 0.3}, {"nucleus": "¹⁷O", "count": 6, "place_Å": "0.97 1.42 -3.66", "from_the_nearest_atom_with_the_most_spin_Å": 4.04, "neighbours": "4 In at 2.10 to 2.26 Å", "spin_on_each_atom": {"HSE06": 0.019, "DD-PBE0": 0.019, "r²SCAN": 0.024, "PBEsol": 0.033}, "spin_in_its_sphere_in_HSE06": {"s": 0.001, "p": 0.017}, "isotropic_a_MHz": {"HSE06": -2.0, "DD-PBE0": -2.0, "r²SCAN": -2.68, "PBEsol": -2.56}, "core's_part_of_a_in_HSE06_MHz": 0.93, "axial_b_MHz": {"HSE06": -0.67, "DD-PBE0": -0.67, "r²SCAN": -0.78, "PBEsol": -0.92}, "principal_values_in_HSE06_MHz": [-3.33, -1.85, -0.81], "axis_of_b_in_HSE06": "-0.20 -0.07 0.98", "quadrupole_coupling_eQVzz/h_MHz": {"HSE06": -1.53, "DD-PBE0": -1.52, "r²SCAN": -1.41, "PBEsol": -1.55}, "η_in_HSE06": 0.22}, {"nucleus": "¹¹⁵In", "count": 6, "place_Å": "0.00 -5.07 -0.01", "from_the_nearest_atom_with_the_most_spin_Å": 5.08, "neighbours": "6 O at 2.17 to 2.23 Å", "spin_on_each_atom": {"HSE06": 0.0, "DD-PBE0": 0.0, "r²SCAN": 0.0, "PBEsol": 0.0}, "isotropic_a_MHz": {"HSE06": -1.65, "DD-PBE0": -1.62, "r²SCAN": -2.09, "PBEsol": -2.26}, "axial_b_MHz": {"HSE06": 0.1, "DD-PBE0": 0.1, "r²SCAN": 0.1, "PBEsol": 0.09}, "principal_values_in_HSE06_MHz": [-1.81, -1.69, -1.44], "axis_of_b_in_HSE06": "0.01 1.00 0.09", "quadrupole_coupling_eQVzz/h_MHz": {"HSE06": 157, "DD-PBE0": 157, "r²SCAN": 148, "PBEsol": 152}, "η_in_HSE06": 0.23}, {"nucleus": "¹⁷O", "count": 6, "place_Å": "-0.96 -3.65 -1.35", "from_the_nearest_atom_with_the_most_spin_Å": 4.01, "neighbours": "4 In at 2.11 to 2.25 Å", "spin_on_each_atom": {"HSE06": 0.004, "DD-PBE0": 0.004, "r²SCAN": 0.005, "PBEsol": 0.008}, "spin_in_its_sphere_in_HSE06": {"p": 0.003}, "isotropic_a_MHz": {"HSE06": -0.58, "DD-PBE0": -0.59, "r²SCAN": -0.77, "PBEsol": -0.78}, "core's_part_of_a_in_HSE06_MHz": 0.18, "axial_b_MHz": {"HSE06": -0.33, "DD-PBE0": -0.34, "r²SCAN": -0.38, "PBEsol": -0.44}, "principal_values_in_HSE06_MHz": [-1.24, -0.3, -0.19], "axis_of_b_in_HSE06": "0.31 0.93 0.20", "quadrupole_coupling_eQVzz/h_MHz": {"HSE06": 1.74, "DD-PBE0": 1.73, "r²SCAN": 1.67, "PBEsol": 1.63}, "η_in_HSE06": 0.59}], "agreement_between_methods": {"about": "Each is against HSE06. The overlap is 1 − Σ|s − s′|/Σ(|s| + |s′|) over all atoms, and is 1 where their spins are the same. The counts and the mean are over the shells above that have a principal value of 5 MHz or more in HSE06, and the mean is of the changes' sizes, in the principal value whose axis lies nearest to that of HSE06's largest. DD-PBE0 has nearly HSE06's share of exact exchange in this host, so their agreement is little test.", "DD-PBE0": {"overlap_of_the_atoms'_spins": 1.0, "shells_with_the_same_sign_of_a": "3 of 3", "same_strongest_shell": true, "mean_change_in_the_largest_principal_value_percent": 2}, "r²SCAN": {"overlap_of_the_atoms'_spins": 0.96, "shells_with_the_same_sign_of_a": "3 of 3", "same_strongest_shell": true, "mean_change_in_the_largest_principal_value_percent": 23}, "PBEsol": {"overlap_of_the_atoms'_spins": 0.89, "shells_with_the_same_sign_of_a": "3 of 3", "same_strongest_shell": false, "mean_change_in_the_largest_principal_value_percent": 43}}, "host_crystal": {"space_group": "Ia-3", "primitive_cell_Å": ["5.0785 5.0785 5.0785", "5.0785 -5.0785 -5.0785", "-5.0785 5.0785 -5.0785"], "supercell_matrix": [[-1, 1, 0], [-1, -1, -2], [-1, -2, -1]], "nearest_image_Å": 14.4}, "run_times": ["a rough start in PBEsol or PBEsol+U, an HSE06 relaxation, and the couplings in HSE06 and then in the three other methods, in VASP (160 atoms): 7,975 s on 32 vCPUs (AMD EPYC)."]}